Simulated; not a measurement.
{"formula": "RbCuCl3", "space_group": "C2/c", "property": "orbital make-up of the electronic states", "method": {"name": "r²SCAN+U (U = 3 eV on Cu), with Löwdin's projections of the states", "program": "our DFT code", "known_error": "In our tests on eleven compounds of Cr to Ni, VASP's U, which acts on other orbitals than our DFT code's, gave the d states 1 to 9 points more of the valence edge, in one made the lowest empty state another band's, and moved the d states' centre up by up to 0.4 eV and the anion's p down by up to 0.6 in the five where those were compared, while another choice of orbitals often changes a share by 10 to 60% of itself."}, "notes": ["Our DFT code projects the states on free atoms' orbitals, made orthogonal by Löwdin's method, and our own script averages over energy, so counts and shares are approximate.", "A shell's centre is the mean energy of the middle 80% of its filled states, over all its element's atoms, and its marks are the means around their 10% and 90% points. Its count includes its share of the bonds, so a formally empty shell has one too.", "Energies are from the valence-band top, and states are counted down to −12 eV, or −17 for Rb 4p and Cl 3p. A shell may have gaps between its marks, so its centre is a mean and needn't be a level. Weight in a distant band can pull a mark far out, and the centre too.", "The U lowers the filled states of the shell that it acts on and raises the empty ones, so these figures depend on its size.", "The shares of the highest filled and the lowest empty state are means over any states that are degenerate with them. Those within 0.3 eV can differ, since a flatter band nearby can outweigh that state.", "The rest of the states lies in shells that aren't named, such as most elements' outer s, or in no orbital, as between the atoms. Most metals' empty p shells aren't projected on, so their neighbours' counts and shares take in part of that weight.", "These states are calculated without spin–orbit coupling, which would split Rb 4p.", "The remaining notes are on the crystal's structure and ground state.", "A measured crystal that otherwise matches it is reported with a distortion to a lower symmetry, which the calculated one lacks.", "In our tests on five chlorides and bromides, the gap in r²SCAN with a U was up to 1.5 eV too narrow.", "r²SCAN+U can choose the wrong magnetic order, or give one to a crystal that really has none."], "caution": "The crystal's structure or ground state is in some doubt; see the notes after the results.", "structure": {"cell": {"a": 12.107, "b": 6.933, "c": 12.351, "beta": 91.77}, "sites": [["Rb", "8f", 0.1666, 0.4769, 0.3726], ["Cu", "4a", 0, 0, 0], ["Cu", "4e", 0, 0.9528, 0.25], ["Cl", "8f", 0.0734, 0.1948, 0.1402], ["Cl", "8f", 0.084, 0.2771, 0.6468], ["Cl", "8f", 0.162, 0.0198, 0.9106]], "relaxed_in": "r²SCAN+U (U = 3 eV on Cu)", "starting_structure": "a measured one from the Crystallography Open Database"}, "values": {"filled_shells": {"Rb 4p": {"electrons_per_atom": 6.0, "centre_eV": -8.96, "lower_mark_eV": -9.0, "upper_mark_eV": -8.9}, "Cu 3d": {"electrons_per_atom": 9.3, "centre_eV": -3.3, "lower_mark_eV": -4.8, "upper_mark_eV": -1.5}, "Cl 3p": {"electrons_per_atom": 5.6, "centre_eV": -1.72, "lower_mark_eV": -3.9, "upper_mark_eV": -0.4}}, "shares_within_0.3_eV_of_the_valence_band_top_percent": {"Cl 3p": 83, "Cu 3d": 16, "the rest": 1}, "shares_within_0.3_eV_of_the_conduction_band_bottom_percent": {"Cu 3d": 54, "Cl 3p": 43, "the rest": 3}, "shares_of_the_highest_filled_state_percent": {"Cl 3p": 85, "Cu 3d": 14, "the rest": 1}, "shares_of_the_lowest_empty_state_percent": {"Cu 3d": 55, "Cl 3p": 42, "the rest": 3}}, "ground_state": {"method": "r²SCAN+U", "program": "our DFT code", "energy_above_hull_meV_per_atom": 0, "magnetic_order": "antiferromagnetic"}, "notes_on_the_results": {"notes": ["The highest energy at which Rb 4p holds most of the states is −8.86 eV, and the next band begins 3.55 eV above that.", "The remaining notes are on the crystal's structure and ground state.", "The crystal's relaxation began in space group C2 with 20 atoms in the primitive cell, and ended within 0.03 Å of the higher symmetry of space group C2/c.", "The electrons with a U may settle in several states, and this is the lowest that a search found in this cell."]}, "run_times": {"this_property": ["Our DFT code, r²SCAN+U single point with density of states (40 atoms, 36 k-points, 200-point k-mesh for the density of states, spin-polarised): 13 min on 16 vCPUs (AMD EPYC)."]}}